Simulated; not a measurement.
{"formula": "Au4PbP10", "space_group": "R3m", "property": "refractive index and optical absorption", "method": {"name": "r²SCAN by independent particles, moved to HSE06's gap, without excitons, local fields, phonons or spin–orbit coupling", "program": "dft", "known_error": "In our tests on 54 crystals with direct gaps over 1.2 eV, it missed the refractive index measured below the gap by 3% on average, while Abbe numbers were about a quarter too high, and absorption near the edge was often only half the measured."}, "notes": ["Local fields, which are strong in a molecule or a molecular ion, would lower the index most along its bonds, and can halve the birefringence. If p, d or f levels of Au and Pb form a band edge, spin–orbit coupling mixes them, which can brighten a weak or forbidden transition, though not one that parity forbids, and can shrink the spread between polarisations.", "Coordinates of k are in the reciprocal axes of the conventional cell.", "The remaining notes are on the crystal's structure and ground state.", "Without spin–orbit coupling, the gap in r²SCAN of a compound of Pb, Bi or Po can be far wider than the real one, as it is in PbTe and Bi₂Te₃.", "With spin–orbit coupling a gap in r²SCAN is usually too narrow, so it needn't be nearer the real one than the gap without."], "caution": "Some of these results are doubtful; see the notes after them.", "structure": {"cell": {"a": 7.596, "c": 18.542}, "sites": [["Au", "3a", 0, 0, 0], ["Au", "9b", 0.1525, 0.8475, 0.2104], ["Pb", "3a", 0, 0, 0.4347], ["P", "3a", 0, 0, 0.8689], ["P", "9b", 0.156, 0.844, 0.8278], ["P", "9b", 0.1581, 0.8419, 0.7091], ["P", "9b", 0.1749, 0.8251, 0.3374]], "relaxed_in": "r²SCAN", "starting_structure": "a guess, made by putting other elements into another crystal's structure, and relaxing or resizing it with learned potentials"}, "values": {"refractive_index_at_long_wavelengths": 3.7, "electronic_permittivity": 13.7, "refractive_index_at_589_nm": 4.78, "refractive_index_at_589_nm_by_polarisation": {"across c": 4.73, "along c": 4.88}, "birefringence_at_long_wavelengths": 0.039, "birefringence_at_589_nm": 0.145, "abbe_number": null, "onset_of_direct_absorption_at_1_per_μm_eV": 1.59, "onset_above_band_gap_eV": 0.94, "onset_of_direct_absorption_at_10_per_μm_eV": 2.09, "direct_absorption_at_589_nm_per_μm": 11, "efficiency_of_an_ideal_solar_cell_0.5_μm_thick_by_direct_absorption_percent": 8.9}, "ground_state": {"method": "r²SCAN", "program": "dft", "energy_above_hull_meV_per_atom": 0, "magnetic_order": "none"}, "notes_on_the_results": {"notes": ["Every transition is moved up by 0.36 eV, which makes the least direct gap 1.45 eV, as in HSE06. The band gap in HSE06 is 0.66 eV, and without phonons nothing is absorbed between the two.", "The transition across r²SCAN's least direct gap, at the zone-boundary point k = (0.5, 0, 0.5), is weak: its Kane energy 2|p|²/m is 0.14 eV, as a mean over polarisations (0.21 across c and 0.00 along c). The first transition at that point whose mean Kane energy is 1 eV or more lies 0.96 eV higher.", "Some polarisation reaches 1 per μm at 1.55 eV, and at 1.73 eV all of them do, a spread of 0.17 eV. By axis, it is first reached at 1.55 eV across c and 1.73 eV along c.", "Up to 8 eV, the mean ε₂, smoothed by 0.1 eV, has a peak of 24 at 3.8 eV.", "Light of 589 nm lies above the direct gap, so the index there is the real part of a complex one, which we haven't tested and which can change fast with the wavelength. The mean index rises by 0.1102 from 656 to 486 nm, for an Abbe number of 34.5, which doesn't count, since the crystal absorbs at or near those wavelengths.", "Sunlight (AM1.5G) offers 61.1 mA/cm² above the band gap of 0.66 eV, of which a film 500 nm thick on a mirror, with no reflection at its front, absorbs 26.7 by direct transitions. With only the radiative loss of a perfect absorber with that gap, a film's efficiency would be 8.9%. With so indirect a gap a real film also absorbs with a phonon's help, as silicon does, and could be far more efficient.", "Spin–orbit coupling, which is left out, narrows the least direct gap by 0.07 eV, and may move the onsets by as much.", "The onsets share the error of HSE06's gap. In our tests on 27 semiconductors to which it gave under 1 eV, HSE06 missed the measured gap by 0.2 eV on average."]}, "run_times": {"this_property": ["HSE06 single point with band energies (15 atoms, 4×4×4 k-mesh, bands at 3 k-points): 85 s on 16 vCPUs (Intel Xeon).", "r²SCAN single point with independent-particle optics (15 atoms, 5×5×5 k-mesh, 130 bands, k·p interpolation between the k-points): 1.7 min on 4 vCPUs (Intel Xeon).", "r²SCAN single point with independent-particle optics (15 atoms, 5×5×5 k-mesh, 1 k-point for the optics, 22 empty bands): 47 s on 4 vCPUs (Intel Xeon).", "Together these used 33 vCPU-minutes."]}}